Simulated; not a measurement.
{"formula": "RbErP2O7", "space_group": "P2_1/c", "property": "effective masses", "method": {"name": "r²SCAN without spin–orbit coupling or phonons, as the bare bands' conductivity masses, averaged over each edge's carriers at 300 K", "program": "Our DFT code and BoltzTraP2 26.3.1"}, "notes": ["A carrier's mass is the harmonic mean over directions.", "The distance to the next band is the least at one k-point, among the states within 0.1 eV of the edge.", "A density-of-states mass gives the effective density of states at 300 K, and can lie under the conductivity mass where a band isn't parabolic.", "Real 4f levels, which are left out, can lie within the gap, and then take the place of a band edge.", "Coordinates of k are in the reciprocal axes of the conventional cell.", "The remaining notes are on the crystal's structure and ground state.", "Er is calculated as trivalent, with its 4f electrons held in the core, so their moment and levels are left out. Its PAW file is pslibrary's, regenerated with an added f projector that was set by agreement with VASP.", "The gap in r²SCAN is usually too narrow, but the 4f levels that are left out, above all Pr's and Tb's, can really lie inside a wide gap, and make the real one narrower still."], "caution": "Some of these results are doubtful; see the notes after them.", "structure": {"cell": {"a": 7.713, "b": 10.877, "c": 8.665, "beta": 105.56}, "sites": [["Rb", "4e", 0.1872, 0.1787, 0.0606], ["Er", "4e", 0.2339, 0.5971, 0.253], ["P", "4e", 0.1298, 0.6006, 0.8178], ["P", "4e", 0.4362, 0.6377, 0.6877], ["O", "4e", 0.0079, 0.5027, 0.7185], ["O", "4e", 0.077, 0.7286, 0.7497], ["O", "4e", 0.1402, 0.5925, 0.9934], ["O", "4e", 0.3295, 0.5706, 0.8022], ["O", "4e", 0.3301, 0.6097, 0.5173], ["O", "4e", 0.3784, 0.0792, 0.767], ["O", "4e", 0.4482, 0.7266, 0.2303]], "relaxed_in": "r²SCAN", "starting_structure": "a calculated one from the Materials Project"}, "values": {"electron_mass_mₑ": 0.53, "electron_masses_by_direction_mₑ": {"at 13° from [10−1]": 0.51, "along b": 0.53, "at 6° from [101]": 0.56}, "electron_density_of_states_mass_mₑ": 0.52, "effective_density_of_conduction_states_at_300_K_per_cm3": 9.5e+18, "conduction_bottom_at": "Γ", "distance_to_the_next_conduction_band_eV": 1.12, "hole_mass_mₑ": 9.8, "hole_masses_by_direction_mₑ": {"at 7° from the normal to the ab plane": 6.2, "along b": 9.2, "at 7° from a": 27}, "hole_density_of_states_mass_mₑ": 7.7, "effective_density_of_valence_states_at_300_K_per_cm3": 5.4e+20, "valence_top_at": "zone-boundary point k = (0.5, 0, 0)", "distance_to_the_next_valence_band_eV": 0.0}, "ground_state": {"method": "r²SCAN", "program": "our DFT code", "energy_above_hull_meV_per_atom": 0, "magnetic_order_without_4f_moments": "none"}, "notes_on_the_results": {"on_the_method": {"known_error": "We have no test on bands as narrow as its holes', whose masses depend strongly on the functional, and whose real carriers often hop as small polarons."}}, "run_times": {"this_property": ["Our DFT code, r²SCAN single point with band energies, 5 runs (44 atoms, 16 k-points): from 24 s (bands at 32 k-points) to 83 s (bands at 320 k-points) on 16 vCPUs (AMD EPYC), summing to 5.2 min.", "BoltzTraP2, band interpolation and Boltzmann transport (44 atoms, 11 bands, 320 irreducible k-points): 5 s on 4 vCPUs (Intel Xeon).", "Together these used 83 vCPU-minutes."]}}